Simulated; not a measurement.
{"formula": "Ba2EuNbO6", "space_group": "Fm-3m", "property": "dielectric response", "method": {"name": "r²SCAN finite displacements for the vibrations and the Born charges, by forces and Berry phases, and HSE06 perturbation theory for the electronic permittivity, at 0 K, in its magnetic order and averaged over that order's domains", "program": "dft", "known_error": "In our tests of this method on magnetic insulators in which HSE06 gave a value, most of them with a U, the electronic permittivity was typically 5% from the measured one (12 crystals, whose mean errors reached 10%), and the static one typically 7% (15, many measured at room temperature, whose mean errors reached 21%)."}, "notes": ["Perturbation theory here doesn't take r²SCAN with spin, so the electronic permittivity is HSE06's, on the same structure. In our tests HSE06's electronic permittivity was 5% below the measured one in MnO, but 20 and 51% above it in two compounds of Eu.", "The indices and the reflectance, at normal incidence, hold well below the gap and above the vibrations, and the polarisability is by Clausius and Mossotti's relation.", "Tensors have x along a and y in the plane of a and b, and a Born tensor is that of the atom at its site's listed position, with a row for each direction of the field.", "The listed frequencies are harmonic, at Γ and transverse, with each degenerate set given once, and a negative one is imaginary. Stability away from Γ wasn't calculated.", "The remaining notes are on the crystal's structure and ground state.", "A real form can lie above another if it is made at high pressure or temperature. DFT can also misrank two forms, as r²SCAN puts rutile above anatase, and hcp Co above bcc.", "r²SCAN puts Eu's filled 4f levels too high, which narrows the gap of a compound of divalent Eu or closes it, and its volume can be 5% too small. It also binds trivalent Eu too weakly, by about 0.6 eV for each Eu atom beyond its usual error, in our test against measurement.", "Beside the open 4f shell of trivalent Ce, Eu or Yb, the gap in r²SCAN usually opens at the 4f levels, and was 4 to 8 times too narrow in our tests on five oxides.", "r²SCAN can choose the wrong magnetic order, or give one to a crystal that really has none."], "caution": "Some of these results are doubtful; see the notes after them.", "values": {"static_permittivity": null, "electronic_permittivity": 4.29, "ionic_permittivity": null, "refractive_index": 2.07, "principal_refractive_indices": [2.072, 2.072, 2.072], "birefringence": 0.0, "reflectance_below_the_gap": 0.122, "electronic_polarisability_Å3_per_formula_unit": 19.4, "static_permittivity_tensor": null, "electronic_permittivity_tensor": [[4.29, 0, 0], [0, 4.29, 0], [0, 0, 4.29]], "born_charges_e": [{"site": "Ba", "mean": 2.73}, {"site": "Eu", "mean": 4.76}, {"site": "Nb", "mean": 7.26}, {"site": "O", "mean": -2.91, "tensor": [[-4.95, 0, 0], [0, -1.89, 0], [0, 0, -1.89]]}], "infrared_active_frequencies_cm-1": [69, 160, 285, 503], "permittivity_that_each_adds": null, "other_optical_frequencies_cm-1": [-108, 85, 153, 360, 512, 799], "highest_polar_longitudinal_frequency_cm-1": 717}, "structure": {"cell": {"a": 8.538}, "sites": [["Ba", "8c", 0.25, 0.25, 0.25], ["Eu", "4a", 0, 0, 0], ["Nb", "4b", 0.5, 0.5, 0.5], ["O", "24e", 0.2665, 0, 0]], "relaxed_in": "r²SCAN", "starting_structure": "a calculated one from the Materials Project"}, "ground_state": {"method": "r²SCAN", "program": "dft", "energy_above_hull_meV_per_atom": 7, "magnetic_order": "ferromagnetic", "kind_of_order_is_decided_in_this_method": false}, "notes_on_the_results": {"notes": ["The static permittivity is too unsure to count as a result. A vibration at Γ is imaginary, at 108i cm⁻¹, so in r²SCAN the crystal would distort, unless zero-point motion or heat holds it. The ions' response holds only at a minimum. Moving the atoms along the vibration at 108i cm⁻¹ would lower the space group to I4/m, R-3 or C2/m, or further, depending on how its components are combined. As calculated, the static permittivity would be 86.7.", "The lowest optical vibration's kinetic energy is 100% O, and the highest one's 100% O.", "Where the gap without exact exchange is narrow or closed, as it is here, HSE06's electronic permittivity can be far off.", "The structure's symmetry forbids piezoelectricity.", "For comparison, the crystal was relaxed again and calculated wholly in PBEsol, with a U of 8.8 eV on Eu. Its volume there is 1.5% smaller. Its gap on the k-mesh is then 2.95 eV. That gives a mean electronic permittivity of 4.97 and no firm static one, with the lowest vibration at 127i cm⁻¹. That relaxation, and any run in PBEsol with phonons or Berry phases, count in this record's times, but not in its values.", "The remaining notes are on the crystal's structure and ground state.", "The crystal lies 7 meV per atom above another structure of this formula, one from the Materials Project in space group I4/m.", "Its Eu has a moment of about 6 μB, which marks it as trivalent, or nearly so. The real trivalent ion has no moment in its ground state, since its orbital moment, which is left out here, cancels its spin. r²SCAN also puts its one empty majority-spin 4f level at or just above the Fermi level, which closes any real gap or makes it far too narrow.", "The magnetic order is undecided, since the lowest states are too close to rank with confidence.", "The gap depends on the order: in r²SCAN and on the same k-points, another state, with opposed spins and no net moment, has a gap that is 0.06 eV wider.", "A distortion to a lower symmetry strains the crystal by up to 0.5% and shifts atoms by up to 0.01 Å, which is averaged out in the structure that is given."]}, "run_times": {"this_property": ["r²SCAN finite-difference Γ-point phonons with their ground state (10 atoms, 6×6×6 k-mesh, spin-polarised): 2.8 min on 16 vCPUs (Intel Xeon).", "r²SCAN single point with Berry-phase polarisation (10 atoms, 6×6×6 k-mesh, spin-polarised): 27 s on 4 vCPUs (Intel Xeon).", "r²SCAN single point with Berry-phase polarisation, 8 runs (10 atoms, 6×6×6 k-mesh, spin-polarised): 14 to 38 s each on 16 vCPUs (Intel Xeon), summing to 3.2 min.", "HSE06 single point (10 atoms, 4×4×4 k-mesh, spin-polarised): 17 s on 16 vCPUs (Intel Xeon).", "HSE06 DFPT permittivity and Born charges with their ground state (10 atoms, 4×4×4 k-mesh, further k-points of its own for the field's response, spin-polarised): 3.6 min on 32 vCPUs (Intel Xeon).", "PBEsol+U single point, 4 runs (10 atoms, spin-polarised): from 7 s (50 k-points, light settings) to 10 s (4×4×4 k-mesh) on 4 vCPUs (AMD EPYC), summing to 34 s.", "PBEsol+U search for the lowest filling of the orbitals, 2 runs (10 atoms, 16 k-points, spin-polarised, light settings): 4 to 23 s each on 4 vCPUs (AMD EPYC).", "PBEsol+U relaxation (10 atoms, 4×4×4 k-mesh, spin-polarised, 6 steps): 22 s on 4 vCPUs (AMD EPYC).", "PBEsol+U relaxation (10 atoms, 7×7×7 k-mesh, spin-polarised, 2 steps): 12 s on 16 vCPUs (AMD EPYC).", "PBEsol+U single point with band energies, 3 runs (10 atoms, 7×7×7 k-mesh, spin-polarised): from 18 s (bands at 3 k-points) to 22 s (bands at 15 k-points) on 4 vCPUs, summing to 61 s.", "PBEsol+U DFPT Γ-point phonons, permittivity and Born charges with their ground state (10 atoms, 98 k-points, 256-point k-mesh for the field's response in a reduced basis, 640-point k-mesh for the sum of the electric susceptibility, spin-polarised): 2.4 min on 16 vCPUs (Intel Xeon).", "Together these used 4.4 vCPU-hours."]}}